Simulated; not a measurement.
{"material": "PbTiO₃/SrHf₀.₇₅Ge₀.₂₅O₃ on SrTiO₃(001)", "family": "junctions of perovskite oxides", "design": {"substrate": "SrTiO3", "face": "001", "first": "PbTiO3", "second": "SrHf0.75Ge0.25O3"}, "junction": "PbTiO₃/SrHf₀.₇₅Ge₀.₂₅O₃ on SrTiO₃(001)", "structure": "perovskite", "substrate": "SrTiO₃", "face": "(001)", "method": {"program": "dft", "version": "0.2.0 for most permittivities and relaxations of superlattices", "settings": "PAW at 520 eV. Each layer is relaxed in r²SCAN as a strained bulk crystal. Its band edges are those of a dielectric-dependent hybrid, which is PBE0 with its share of exact exchange set once to the inverse of the layer's electronic permittivity in r²SCAN. r²SCAN adds the shifts from a finer k-mesh and from spin–orbit coupling. The potentials at the atoms of an r²SCAN superlattice line up the two layers, whose middles are held while the interfaces relax, and the barriers are the mean of its two interfaces'."}, "check_against_measurements": {"summary": "The barrier for holes was compared with five measured junctions (Schafranek et al., 2011; Treske et al., 2015; Baniecki et al., 2017; Kim et al., 2019; Hoffmann et al., 2026), which are too few for a verdict. Two of the five are photoemission values that their authors think 0.3 and 0.4 eV too small, and two more junctions were left out since laboratories disagree. Its mean error was 0.58 eV in a value, more than the measured values' mean size of 0.34 eV, and 0.43 eV in a change between two junctions, which beats predicting no change (0.73 eV) only through one of the five. Two barriers calculated as 1.1 eV were measured as 0.16 and 0.30 eV, and one calculated as −0.54 eV as 0.15 eV. HSE06, which hadn't been chosen beforehand, did better on the same five, with 0.37 eV in a value and 0.16 eV in a change. The barrier for electrons did worse than predicting no change, with a mean error of 1.2 eV on six junctions, whose values were derived from valence offsets and gaps, or from tunnelling fits that their authors call underestimates (Kim et al., 2017 and 2019; Cho et al., 2021). Alloys and the gaps are unchecked.", "properties": {"barrier for holes": {"bar": "missed, with too few cases, an error in a change of 0.43 eV, against a bar of 0.35 and 0.73 for predicting no change, and an error in a value of 0.58 eV, against a bar of 0.17", "least_change_taken_as_resolved": "0.75 eV"}}, "failed": {"barrier for electrons": "an error in a change of 0.83 eV, against a bar of 0.13 and 0.27 for predicting no change"}}, "warnings": "An alloy is one small ordered cell, the interfaces are undoped, and the atoms don't vibrate. Whether a layer could be grown, or would relax its strain, separate or take another structure, is untested. Each bulk layer keeps a centre of inversion, so a ferroelectric is calculated unpolarised. The superlattice's free planes can polarise. In five junctions with a titanate, barring their moves in the plane changed the r²SCAN line-up by up to 0.05 eV. Relaxed in the DFT code's r²SCAN, eleven alloys' lattice constants lay from 0.1% below to 0.8% above the interpolated ones, so an alloy's strains can be out by that much. Two B cations in equal amounts are in rock-salt order, whose gap may be far from a random alloy's. The layers share an AO plane at one interface and a BO₂ plane at the other, and the barriers are the mean of the two. Those planes leave no charge even where the cations' valences differ, so any electron gas is left out.", "definitions": "The barrier for electrons is the second layer's conduction edge less the first's, and that for holes is the first's valence edge less the second's. Of the four methods, the last is the result, and the only one that the check against measurements speaks of. The substrate only sets the lattice in the plane. Strain is positive under tension, against a lattice that in an alloy is interpolated linearly between calculated ones.", "barriers_from_the_first_layer_into_the_second_eV": {"r²SCAN": {"electrons": 2.429, "holes": 0.511}, "HSE06": {"electrons": 2.324, "holes": 0.901}, "dielectric-dependent hybrid": {"electrons": 2.722, "holes": 1.387}, "that hybrid with spin–orbit coupling": {"electrons": 2.676, "holes": 1.329}}, "calculated_alignment": "straddling (type I)", "layers": [{"material": "PbTiO₃", "is_an_ordered_model_of_an_alloy": false, "strains_along_the_cell_vectors_in_the_plane_percent": [-0.72, -0.72], "principal_strains_in_the_plane_percent": [-0.72, -0.72], "strain_along_the_growth_percent": 0.75, "mean_bonds_A": {"Ti–O": 1.966}, "mean_B_O_B_angles_degrees": {"in the plane": 171.3, "across the plane": 179.8}, "electronic_permittivity_r2scan": 7.59, "share_of_exact_exchange": 0.132, "orbitals_of_the_edges_r2scan": {"valence": {"O 2p": 0.729, "Pb 6s": 0.269}, "conduction": {"Ti 3d": 0.999}}, "gap_eV": {"r²SCAN": 1.809, "HSE06": 2.621, "dielectric-dependent hybrid": 2.442, "that hybrid with spin–orbit coupling": 2.41}, "structure_before_relaxing_A": {"symbols": ["O", "O", "O", "O", "O", "O", "O", "O", "O", "O", "O", "O", "Ti", "Ti", "Ti", "Ti", "Pb", "Pb", "Pb", "Pb"], "cell": [[5.524, 0.0, 0.0], [0.0, 5.524, 0.0], [0.0, 0.0, 7.903139]], "positions": [[1.2429, 1.5191, -0.197571], [4.0049, 1.2429, 0.197571], [1.5191, 4.2811, -0.197571], [4.2811, 4.0049, 0.197571], [0.276211, 0.0, 1.975785], [2.485789, 2.762, 1.975785], [1.5191, 1.2429, 4.14914], [4.2811, 1.5191, 3.753999], [1.2429, 4.0049, 4.14914], [4.0049, 4.2811, 3.753999], [-0.276211, 0.0, 5.927354], [3.038211, 2.762, 5.927354], [0.0, 0.0, 0.0], [2.762, 2.762, 0.0], [0.0, 0.0, 3.951569], [2.762, 2.762, 3.951569], [2.762, 0.0, 1.975785], [0.0, 2.762, 1.975785], [2.762, 0.0, 5.927354], [0.0, 2.762, 5.927354]]}, "structure_after_relaxing_A": {"symbols": ["O", "O", "O", "O", "O", "O", "O", "O", "O", "O", "O", "O", "Ti", "Ti", "Ti", "Ti", "Pb", "Pb", "Pb", "Pb"], "cell": [[5.524, 0.0, 0.0], [0.0, 5.524, 0.0], [0.0, -0.000672, 7.927784]], "positions": [[1.275947, 1.485381, 7.925175], [4.037947, 1.275946, 0.002609], [1.486053, 4.247381, 7.925175], [4.248053, 4.037946, 0.002609], [0.004009, -0.000168, 1.981946], [2.757991, 2.761832, 1.981946], [1.486053, 1.27561, 3.966501], [4.248053, 1.485717, 3.961283], [1.275947, 4.03761, 3.966501], [4.037947, 4.247717, 3.961283], [5.519991, -0.000504, 5.945838], [2.766009, 2.761496, 5.945838], [-0.0, -0.0, -0.0], [2.762, 2.762, -0.0], [0.0, -0.000336, 3.963892], [2.762, 2.761664, 3.963892], [2.761705, -0.000168, 1.981946], [0.000295, 2.761832, 1.981946], [2.762295, -0.000504, 5.945838], [-0.000295, 2.761496, 5.945838]]}}, {"material": "SrHf₀.₇₅Ge₀.₂₅O₃", "is_an_ordered_model_of_an_alloy": true, "strains_along_the_cell_vectors_in_the_plane_percent": [-2.73, -2.73], "principal_strains_in_the_plane_percent": [-2.73, -2.73], "strain_along_the_growth_percent": 2.73, "mean_bonds_A": {"Hf–O": 2.053, "Ge–O": 1.91}, "mean_B_O_B_angles_degrees": {"in the plane": 158.9, "across the plane": 179.9}, "electronic_permittivity_r2scan": 4.09, "share_of_exact_exchange": 0.245, "orbitals_of_the_edges_r2scan": {"valence": {"O 2p": 0.98, "Hf 5p": 0.008, "Hf 4f": 0.01}, "conduction": {"O 2p": 0.085, "Hf 5d": 0.914}}, "gap_eV": {"r²SCAN": 4.75, "HSE06": 5.846, "dielectric-dependent hybrid": 6.551, "that hybrid with spin–orbit coupling": 6.415}, "structure_before_relaxing_A": {"symbols": ["O", "O", "O", "O", "O", "O", "O", "O", "O", "O", "O", "O", "Hf", "Hf", "Hf", "Ge", "Sr", "Sr", "Sr", "Sr"], "cell": [[5.524, 0.0, 0.0], [0.0, 5.524, 0.0], [0.0, 0.0, 8.166475]], "positions": [[1.2429, 1.5191, -0.204145], [4.0049, 1.2429, 0.204145], [1.5191, 4.2811, -0.204145], [4.2811, 4.0049, 0.204145], [0.276223, 0.0, 2.041619], [2.485777, 2.762, 2.041619], [1.2429, 1.5191, 4.287382], [4.0049, 1.2429, 3.879093], [1.5191, 4.2811, 4.287382], [4.2811, 4.0049, 3.879093], [-0.276223, 0.0, 6.124856], [3.038223, 2.762, 6.124856], [0.0, 0.0, 0.0], [2.762, 2.762, 0.0], [0.0, 0.0, 4.083237], [2.762, 2.762, 4.083237], [2.762, 0.0, 2.041619], [0.0, 2.762, 2.041619], [2.762, 0.0, 6.124856], [0.0, 2.762, 6.124856]]}, "structure_after_relaxing_A": {"symbols": ["O", "O", "O", "O", "O", "O", "O", "O", "O", "O", "O", "O", "Hf", "Hf", "Hf", "Ge", "Sr", "Sr", "Sr", "Sr"], "cell": [[5.524, 0.0, 0.0], [0.0, 5.524, 0.0], [-6e-05, -0.000947, 8.250991]], "positions": [[0.999228, 1.764331, 8.249497], [3.758719, 0.999286, 0.001788], [1.76522, 4.523767, 8.249203], [4.524711, 3.758722, 0.001494], [0.002438, -0.000294, 2.075306], [2.759666, 2.762039, 2.143765], [1.579042, 1.307308, 4.12697], [4.216185, 1.578604, 4.123643], [1.307754, 3.944449, 4.127349], [3.944898, 4.215745, 4.124021], [5.521501, -0.000653, 6.175685], [2.764274, 2.761014, 6.107226], [0.0, 0.0, 0.0], [2.762, 2.762, 0.0], [-3e-05, -0.000473, 4.125496], [2.76197, 2.761527, 4.125496], [2.761713, -0.000365, 2.13756], [0.000161, 2.761674, 2.137517], [2.762227, -0.000582, 6.113431], [-0.000222, 2.761379, 6.113474]]}}], "superlattice": {"thicknesses_A": {"PbTiO₃": 21.8, "SrHf₀.₇₅Ge₀.₂₅O₃": 26.8}, "atoms_held": [1, 3, 6, 8, 11, 14, 17, 20, 23, 26, 29, 31, 34, 36, 39, 42, 45, 48, 51, 53, 56, 59, 63, 66, 70, 73, 76, 79, 82, 85, 89, 92, 95, 98, 102, 105, 108, 111, 115, 118], "structure_before_relaxing_A": {"symbols": ["O", "O", "O", "O", "O", "O", "O", "O", "O", "O", "O", "O", "O", "O", "O", "O", "O", "O", "O", "O", "O", "O", "O", "O", "O", "O", "O", "O", "O", "O", "O", "O", "O", "Ti", "Ti", "Ti", "Ti", "Ti", "Ti", "Ti", "Ti", "Ti", "Ti", "Ti", "Pb", "Pb", "Pb", "Pb", "Pb", "Pb", "Pb", "Pb", "Pb", "Pb", "Pb", "O", "O", "O", "O", "O", "O", "O", "O", "O", "O", "O", "O", "O", "O", "O", "O", "O", "O", "O", "O", "O", "O", "O", "O", "O", "O", "O", "O", "O", "O", "O", "O", "O", "O", "O", "O", "O", "O", "O", "Hf", "Hf", "Hf", "Hf", "Hf", "Hf", "Hf", "Hf", "Hf", "Hf", "Ge", "Ge", "Ge", "Sr", "Sr", "Sr", "Sr", "Sr", "Sr", "Sr", "Sr", "Sr", "Sr", "Sr", "Sr", "Sr"], "cell": [[5.524, 0.0, 0.0], [0.0, 5.524, 0.0], [-0.000195, -0.004926, 48.617127]], "positions": [[1.275752, 1.481127, 48.614518], [1.275947, 1.485381, 7.925175], [1.275947, 1.484709, 15.852959], [4.037947, 1.275274, 7.930393], [4.037947, 1.274602, 15.858177], [1.485858, 4.243127, 48.614518], [1.486053, 4.247381, 7.925175], [1.486053, 4.246709, 15.852959], [4.248053, 4.037274, 7.930393], [4.248053, 4.036602, 15.858177], [0.004009, -0.000168, 1.981946], [0.004009, -0.00084, 9.90973], [0.004009, -0.001512, 17.837514], [2.757991, 2.761832, 1.981946], [2.757991, 2.76116, 9.90973], [2.757991, 2.760488, 17.837514], [1.486053, 1.27561, 3.966501], [1.486053, 1.274938, 11.894285], [1.486053, 1.274266, 19.822069], [4.248053, 1.485717, 3.961283], [4.248053, 1.485045, 11.889067], [4.248053, 1.484373, 19.816851], [1.275947, 4.03761, 3.966501], [1.275947, 4.036938, 11.894285], [1.275947, 4.036266, 19.822069], [4.037947, 4.247717, 3.961283], [4.037947, 4.247045, 11.889067], [4.037947, 4.246373, 19.816851], [5.519991, -0.000504, 5.945838], [5.519991, -0.001176, 13.873622], [2.766009, 2.761496, 5.945838], [2.766009, 2.760824, 13.873622], [2.766009, 2.760152, 21.801406], [0.0, 0.0, 0.0], [0.0, -0.000672, 7.927784], [0.0, -0.001344, 15.855568], [2.762, 2.761328, 7.927784], [2.762, 2.760656, 15.855568], [0.0, -0.000336, 3.963892], [0.0, -0.001008, 11.891676], [0.0, -0.00168, 19.81946], [2.762, 2.761664, 3.963892], [2.762, 2.760992, 11.891676], [2.762, 2.76032, 19.81946], [2.761705, -0.000168, 1.981946], [2.761705, -0.00084, 9.90973], [2.761705, -0.001512, 17.837514], [0.000295, 2.761832, 1.981946], [0.000295, 2.76116, 9.90973], [0.000295, 2.760488, 17.837514], [2.762295, -0.000504, 5.945838], [2.762295, -0.001176, 13.873622], [5.523705, 2.761496, 5.945838], [5.523705, 2.760824, 13.873622], [5.523705, 2.760152, 21.801406], [0.999273, 1.763193, 23.86266], [0.999213, 1.762246, 32.113651], [0.999153, 1.761299, 40.364642], [3.758704, 0.997201, 23.865942], [3.758644, 0.996254, 32.116933], [3.758584, 0.995307, 40.367924], [3.758719, 0.999286, 0.001788], [1.765265, 4.522629, 23.862366], [1.765205, 4.521682, 32.113357], [1.765145, 4.520735, 40.364348], [4.524696, 3.756637, 23.865648], [4.524636, 3.75569, 32.116639], [4.524576, 3.754743, 40.36763], [4.524711, 3.758722, 0.001494], [0.002423, -0.002379, 25.93946], [0.002363, -0.003326, 34.190451], [0.002303, -0.004273, 42.441442], [2.759651, 2.759954, 26.007919], [2.759591, 2.759007, 34.25891], [2.759531, 2.75806, 42.509901], [1.579027, 1.305223, 27.991124], [1.578967, 1.304276, 36.242115], [1.578907, 1.303329, 44.493106], [4.21617, 1.576519, 27.987797], [4.21611, 1.575572, 36.238788], [4.21605, 1.574625, 44.489779], [1.307739, 3.942364, 27.991503], [1.307679, 3.941417, 36.242494], [1.307619, 3.94047, 44.493485], [3.944883, 4.21366, 27.988175], [3.944823, 4.212713, 36.239166], [3.944763, 4.211766, 44.490157], [5.521546, -0.001791, 21.788848], [5.521486, -0.002738, 30.039839], [5.521426, -0.003685, 38.29083], [5.521366, -0.004632, 46.541821], [2.764259, 2.758929, 29.97138], [2.764199, 2.757982, 38.222371], [2.764139, 2.757035, 46.473362], [-1.5e-05, -0.002085, 23.864154], [-7.5e-05, -0.003032, 32.115145], [-0.000135, -0.003979, 40.366136], [2.761985, 2.759915, 23.864154], [2.761925, 2.758968, 32.115145], [2.761865, 2.758021, 40.366136], [2.762, 2.762, -0.0], [-4.5e-05, -0.002558, 27.98965], [-0.000105, -0.003505, 36.240641], [-0.000165, -0.004452, 44.491632], [2.761955, 2.759442, 27.98965], [2.761895, 2.758495, 36.240641], [2.761835, 2.757548, 44.491632], [2.761698, -0.00245, 26.001714], [2.761638, -0.003397, 34.252705], [2.761578, 5.519656, 42.503696], [0.000146, 2.759589, 26.001671], [8.6e-05, 2.758642, 34.252662], [2.6e-05, 2.757695, 42.503653], [2.762272, -0.00172, 21.726594], [2.762212, -0.002667, 29.977585], [2.762152, -0.003614, 38.228576], [2.762092, -0.004561, 46.479567], [5.523763, 2.759294, 29.977628], [5.523703, 2.758347, 38.228619], [5.523643, 2.7574, 46.47961]]}, "structure_after_relaxing_A": {"symbols": ["O", "O", "O", "O", "O", "O", "O", "O", "O", "O", "O", "O", "O", "O", "O", "O", "O", "O", "O", "O", "O", "O", "O", "O", "O", "O", "O", "O", "O", "O", "O", "O", "O", "Ti", "Ti", "Ti", "Ti", "Ti", "Ti", "Ti", "Ti", "Ti", "Ti", "Ti", "Pb", "Pb", "Pb", "Pb", "Pb", "Pb", "Pb", "Pb", "Pb", "Pb", "Pb", "O", "O", "O", "O", "O", "O", "O", "O", "O", "O", "O", "O", "O", "O", "O", "O", "O", "O", "O", "O", "O", "O", "O", "O", "O", "O", "O", "O", "O", "O", "O", "O", "O", "O", "O", "O", "O", "O", "O", "Hf", "Hf", "Hf", "Hf", "Hf", "Hf", "Hf", "Hf", "Hf", "Hf", "Ge", "Ge", "Ge", "Sr", "Sr", "Sr", "Sr", "Sr", "Sr", "Sr", "Sr", "Sr", "Sr", "Sr", "Sr", "Sr"], "cell": [[5.524, 0.0, 0.0], [0.0, 5.524, 0.0], [-0.000195, -0.004926, 48.617127]], "positions": [[1.07906, 1.586894, 48.479696], [1.275947, 1.485381, 7.925175], [1.365444, 1.383912, 15.856856], [4.037947, 1.275274, 7.930393], [4.100718, 1.276344, 15.841148], [1.589507, 4.431024, 48.482146], [1.486053, 4.247381, 7.925175], [1.467453, 4.16874, 15.839282], [4.248053, 4.037274, 7.930393], [4.256231, 4.019095, 15.855085], [-0.007159, -0.067648, 1.949886], [0.004009, -0.00084, 9.90973], [0.05346, -0.073186, 17.829134], [2.761269, 2.683786, 1.985578], [2.757991, 2.76116, 9.90973], [2.82081, 2.688801, 17.829538], [1.443039, 1.268528, 3.968733], [1.486053, 1.274938, 11.894285], [1.461123, 1.289212, 19.827332], [4.170121, 1.354836, 3.959572], [4.248053, 1.485045, 11.889067], [4.178395, 1.353845, 19.834906], [1.31883, 4.031569, 3.962074], [1.275947, 4.036938, 11.894285], [1.392316, 4.090592, 19.834456], [4.114753, 4.118099, 3.95191], [4.037947, 4.247045, 11.889067], [4.154635, 4.117093, 19.811726], [5.515261, -0.065508, 5.944947], [5.519991, -0.001176, 13.873622], [2.768189, 2.702901, 5.948368], [2.766009, 2.760824, 13.873622], [2.818421, 2.760172, 21.801519], [0.003338, 0.026789, -0.08518], [0.0, -0.000672, 7.927784], [-0.043278, 0.0581, 15.844409], [2.762, 2.761328, 7.927784], [2.71956, 2.821247, 15.854732], [0.009337, 0.094397, 3.945544], [0.0, -0.001008, 11.891676], [-0.042477, 0.072143, 19.804451], [2.757126, 2.850524, 3.96969], [2.762, 2.760992, 11.891676], [2.705951, 2.821626, 19.832685], [2.790157, 0.125441, 1.989417], [2.761705, -0.00084, 9.90973], [2.642107, 0.153972, 17.820647], [-0.012451, 2.918977, 1.984334], [0.000295, 2.76116, 9.90973], [-0.136426, 2.920684, 17.831586], [2.771929, 0.124693, 5.951255], [2.762295, -0.001176, 13.873622], [5.520674, 2.894185, 5.949685], [5.523705, 2.760824, 13.873622], [5.445834, 2.841796, 21.777941], [1.011346, 1.752177, 23.950581], [0.999213, 1.762246, 32.113651], [0.99879, 1.762712, 40.360556], [3.758189, 0.997553, 23.88764], [3.758644, 0.996254, 32.116933], [3.758788, 0.99768, 40.367236], [3.905375, 1.06125, -0.112656], [1.768532, 4.52733, 23.888023], [1.765205, 4.521682, 32.113357], [1.764987, 4.522156, 40.359042], [4.525814, 3.760132, 23.948786], [4.524636, 3.75569, 32.116639], [4.523282, 3.756501, 40.365607], [4.453348, 3.907427, -0.118035], [-0.003413, -0.006596, 25.952752], [0.002363, -0.003326, 34.190451], [0.00714, -0.004152, 42.441538], [2.764446, 2.765455, 26.050617], [2.759591, 2.759007, 34.25891], [2.752355, 2.762618, 42.500998], [1.571778, 1.313372, 28.006399], [1.578967, 1.304276, 36.242115], [1.579092, 1.304214, 44.482152], [4.209946, 1.571194, 28.010559], [4.21611, 1.575572, 36.238788], [4.218629, 1.580747, 44.466303], [1.31408, 3.951132, 28.013615], [1.307679, 3.941417, 36.242494], [1.303742, 3.943355, 44.486358], [3.951306, 4.209408, 28.012376], [3.944823, 4.212713, 36.239166], [3.941554, 4.21917, 44.470857], [5.522475, -0.072224, 21.774447], [5.523356, -0.000767, 30.047952], [5.521426, -0.003685, 38.29083], [5.502504, -0.001052, 46.553041], [2.76233, 2.758076, 29.981344], [2.764199, 2.757982, 38.222371], [2.774454, 2.75564, 46.417556], [-0.001316, 0.007532, 23.866488], [-7.5e-05, -0.003032, 32.115145], [-0.000243, -0.002746, 40.368179], [2.756114, 2.76477, 23.935953], [2.761925, 2.758968, 32.115145], [2.760933, 2.759602, 40.357253], [2.763167, 2.781212, -0.113821], [-0.000683, -0.001234, 27.999571], [-0.000105, -0.003505, 36.240641], [-0.002757, 0.000453, 44.497032], [2.762134, 2.7615, 28.016822], [2.761895, 2.758495, 36.240641], [2.761365, 2.761388, 44.458881], [2.761168, 0.001422, 26.021692], [2.761638, -0.003397, 34.252705], [2.759957, 5.522824, 42.499747], [-0.00011, 2.762389, 26.049314], [8.6e-05, 2.758642, 34.252662], [0.000453, 2.761668, 42.499545], [2.742442, 0.024168, 21.71846], [2.7613, -0.001263, 29.984097], [2.762152, -0.003614, 38.228576], [2.759868, 0.003647, 46.470562], [5.52381, 2.760481, 29.986975], [5.523703, 2.758347, 38.228619], [5.524898, 2.769478, 46.469187]]}}, "run_times": ["r²SCAN relaxation of a strained layer in the DFT code, 4 runs (20 atoms): 59 to 141 s each on 16 vCPUs (AMD EPYC, Intel Xeon).", "r²SCAN bands and permittivity of a strained layer in the DFT code, 2 runs (20 atoms): 142 to 157 s each on 16 vCPUs (AMD EPYC, Intel Xeon).", "r²SCAN, HSE06, dielectric-dependent hybrid and spin–orbit levels of a strained layer in the DFT code, 2 runs (20 atoms): 142 to 310 s each on 16 vCPUs (AMD EPYC, Intel Xeon).", "r²SCAN relaxation of the superlattice (120 atoms): 407 s on 16 vCPUs (AMD EPYC)."]}